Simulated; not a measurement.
{"formula": "CeSi2", "space_group": "I4_1/amd", "property": "electric field gradients and quadrupole couplings", "method": {"name": "r²SCAN", "program": "dft", "known_error": "In our tests on 74 crystals, none a known magnet or with a U, 83 quadrupole couplings lay typically 10% from the measured ones, but small ones can be far off, and in four salts with nearly degenerate d orbitals Fe's Mössbauer splittings were mostly 1.6 to 3 times too large."}, "notes": ["The gradients are for atoms at rest. Vzz is the tensor's principal value of largest size.", "Spin–orbit coupling is left out, which can move the gradients at and beside Ce. In our tests it moved some heavy elements' by next to nothing, and Bi's in Bi₂Se₃ by over half.", "The gradients are those of the magnetic state, whose order, uneven filling of the orbitals or slight distortion can give a site a gradient or an asymmetry that the structure's symmetry forbids. Where it makes a site's atoms differ, the largest is given.", "The remaining notes are on the crystal's structure and ground state.", "r²SCAN leaves the 4f electron of trivalent Ce at the Fermi level, which can make an insulator a metal. A partly filled 4f shell has several states in r²SCAN, and a calculation can end in one that is up to 0.1 eV per atom above the lowest.", "r²SCAN can give a metal moments that are too large, or that the real one lacks, and can choose the wrong order."], "caution": "The crystal's structure or ground state is in some doubt; see the notes after the results.", "values": {"sites": {"Ce": {"Vzz_1e21_V_per_m2": null}, "Si": {"Vzz_1e21_V_per_m2": -2.92, "asymmetry": 0.34, "Vzz_axis": "at right angles to c"}}}, "structure": {"origin_choice": 2, "cell": {"a": 4.159, "c": 14.102}, "sites": [["Ce", "4a", 0, 0.75, 0.125], ["Si", "8e", 0, 0.25, 0.2913]], "relaxed_in": "r²SCAN", "starting_structure": "a calculated one from the Materials Project"}, "ground_state": {"method": "r²SCAN", "program": "dft", "energy_above_hull_meV_per_atom": 0, "magnetic_order": "ferromagnetic", "kind_of_order_is_decided_in_this_method": false}, "notes_on_the_results": {"notes": ["In 10²¹ V/m², Vzz comes out as +1.13 (asymmetry 0.00) at Ce. That isn't given as a value, since the f shell may be partly filled, and this calculation can't be relied on for which of its orbitals are filled.", "By Löwdin's projections, Si's p orbital along the axis of Vzz holds 1.10 electrons, and the two across it 0.89 each on average. These counts move charge from anions to cations, so they compare only between sites with like neighbours, and to about 0.03 electron. In our tests such counts followed large changes of a gradient, but not always those of about 10%.", "The remaining notes are on the crystal's structure and ground state.", "The magnetic order is undecided, since the lowest states are too close to rank with confidence."]}, "run_times": {"this_property": ["r²SCAN single point with electric field gradients, 2 runs (6 atoms, spin-polarised): 38 s (1,728 k-points) and 66 s (3,200 k-points) on 16 vCPUs (AMD EPYC).", "r²SCAN single point (6 atoms, 800 k-points, spin-polarised): 47 s on 4 vCPUs (AMD EPYC).", "Together these used 31 vCPU-minutes."]}}